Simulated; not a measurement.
{"formula": "RbNaInF5", "space_group": "C2/c", "property": "orbital make-up of the electronic states", "method": {"name": "r²SCAN, with Löwdin's projections of the states", "program": "our DFT code", "known_error": "In our tests on 61 crystals, our DFT code and VASP agreed within 0.05 eV on a centre and 1 point on a share nine times in ten, but another choice of orbitals often changes a share by 10 to 60% of itself, and typically moves a centre by 0.1 eV, or by 0.3 for an early metal's d and 0.7 for a metal's p."}, "notes": ["Our DFT code projects the states on free atoms' orbitals, made orthogonal by Löwdin's method, and our own script averages over energy, so counts and shares are approximate.", "A shell's centre is the mean energy of the middle 80% of its filled states, over all its element's atoms, and its marks are the means around their 10% and 90% points. Its count includes its share of the bonds, so a formally empty shell has one too.", "What a shell has below the lowest energy that is counted, as in the 2s bands of N, O and F, is left out, so its count can be short.", "Energies are from the valence-band top, and states are counted down to −12 eV, or −17 for Rb 4p and In 5s. A shell may have gaps between its marks, so its centre is a mean and needn't be a level. Weight in a distant band can pull a mark far out, and the centre too.", "The shares of the highest filled and the lowest empty state are means over any states that are degenerate with them. Those within 0.3 eV can differ, since a flatter band nearby can outweigh that state.", "These states are calculated without spin–orbit coupling, which would split In 5p and Rb 4p.", "The remaining notes are on the crystal's structure and ground state.", "The gap of a halide in r²SCAN is typically 25 to 35% too narrow, by our tests."], "caution": "Some of these results are doubtful; see the notes after them.", "structure": {"cell": {"a": 7.158, "b": 10.484, "c": 8.038, "beta": 108.89}, "sites": [["Rb", "4e", 0, 0.3348, 0.25], ["Na", "4e", 0, 0.6814, 0.25], ["In", "4a", 0, 0, 0], ["F", "4e", 0, 0.062, 0.25], ["F", "8f", 0.0883, 0.1833, 0.5843], ["F", "8f", 0.2074, 0.4463, 0.9356]], "relaxed_in": "r²SCAN", "starting_structure": "a calculated one from the Alexandria database"}, "values": {"filled_shells": {"Rb 4p": {"electrons_per_atom": 6.0, "centre_eV": -6.49, "lower_mark_eV": -6.6, "upper_mark_eV": -6.4}, "In 5s": {"electrons_per_atom": 0.4, "centre_eV": -3.68, "lower_mark_eV": -4.1, "upper_mark_eV": -2.4}, "In 5p": {"electrons_per_atom": 0.5, "centre_eV": -1.98, "lower_mark_eV": -3.7, "upper_mark_eV": -1.0}, "F 2p": {"electrons_per_atom": 5.7, "centre_eV": -0.84, "lower_mark_eV": -2.6, "upper_mark_eV": -0.2}}, "shares_within_0.3_eV_of_the_valence_band_top_percent": {"F 2p": 97, "the rest": 3}, "shares_within_0.3_eV_of_the_conduction_band_bottom_percent": {"In 5s": 28, "F 2p": 9, "In 5p": 1, "the rest": 62}, "shares_of_the_highest_filled_state_percent": {"F 2p": 95, "the rest": 5}, "shares_of_the_lowest_empty_state_percent": {"In 5s": 26, "F 2p": 7, "the rest": 67}}, "ground_state": {"method": "r²SCAN", "program": "our DFT code", "energy_above_hull_meV_per_atom": 43, "magnetic_order": "none"}, "notes_on_the_results": {"notes": ["The highest energy at which Rb 4p holds most of the states is −6.38 eV, and the next band begins 2.25 eV above that.", "The rest of the states lies in shells that aren't named, such as most elements' outer s, or in no orbital, as between the atoms. At the conduction-band bottom it is so large that the named shells are a poor description. Most metals' empty p shells aren't projected on, so their neighbours' counts and shares take in part of that weight."]}, "run_times": {"this_property": ["Our DFT code, r²SCAN single point with density of states (16 atoms, 100 k-points, 800-point k-mesh for the density of states): 44 s on 16 vCPUs (Intel Xeon)."]}}